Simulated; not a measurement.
{"fragment": "NH2", "formula": "H2N", "face": "ε-TaN(10-11)", "about": "Part of a network of reactions for the thermal atomic layer deposition of TaN on itself. The slab was cut from the crystal at rev-vdW-DF2's lattice (a = 5.210, c = 2.913 Å), and is 9.2 Å thick, with its lowest 58% of atoms held and N outermost. In rev-vdW-DF2 it had the lowest surface energy of 12 endings with the film's own formula, of 4 low-index faces that aren't polar, each in its smallest cell. In rev-vdW-DF2's tests of this slab with Cl, CO and an adatom, a finer k-mesh than the energies' moved an energy of adsorption by up to 0.02 eV (0.7%), a wider cell (where the site was the same) by 0.006 eV (0.3%), and more held layers by 0.03 eV (1.1%), where the percentages are of those energies' mean size. Vibrations are taken on a rigid slab, so by the reduced mass the stretch of a bond to one of its N, other than H's, can be a quarter or more too low. The film is taken to be this form of the crystal, though it may grow in another, or be amorphous.", "method": "Plane-wave PAW DFT. rev-vdW-DF2 made the structures and vibrations, from starts that learned potentials proposed, and r²SCAN+rVV10, optB88-vdW and RPBE are single points on those structures. optB88-vdW is close kin to rev-vdW-DF2, so their agreement shows little, and RPBE has no dispersion, so it binds large fragments too weakly. A star marks what is adsorbed. Each fragment is alone in its cell on a clean face, where a film that grows is crowded and rough. Energies are electronic, with no zero-point energy unless they say so. The slab is Ta48N48, with its lowest 56 atoms held, in a cell of 1.12 nm² by 25 Å, with a dipole correction. Its k-mesh is 2×2 shifted for structures and 3×3 shifted for energies, which are extrapolated from a Gaussian smearing of 0.2 eV. Each energy had a search for lower electronic states. rev-vdW-DF2's also tested for a magnet, and the other methods have spin only where it found one. Free molecules and solids were relaxed in rev-vdW-DF2 too, in cells and meshes of their own, and each method has one cutoff for them and the slab. Atoms count as bonded within 1.22 times the sum of their covalent radii plus 0.1 Å, and hollows of different stacking aren't told apart. Wavenumbers are with the slab held still, so by the reduced mass the stretch of a bond to one of its atoms is too low, by up to about half where that atom is much the lighter.", "search": "The learned potential PET-MAD relaxed 32 starts, which were made by docking it at random sites. It then tried 16 changes to the lowest. Another learned potential relaxed 96 more starts. DFT relaxed 3 of the proposed structures.", "known_errors": ["Against 9 binding energies of H, O and small molecules on Ru, Rh and Ir, derived from measurements, the mean absolute error was 0.33 eV (29% of the mean size) in rev-vdW-DF2, 0.49 (43%) in r²SCAN+rVV10, 0.33 (29%) in optB88-vdW and 0.29 (25%) in RPBE. In rev-vdW-DF2, all of them were too strong. RPBE's error is mostly that of NH₃ and two alkanes, which it binds too weakly or not at all. In rev-vdW-DF2, 7 differences between them of over 0.2 eV (0.61 on average) were 25% off, and 100% had the right sign. So rev-vdW-DF2 missed our pass mark (0.2 eV and 25%, with differences under 50% off and 85% right in sign). Trends between faces are barely tested. No measured case had a halogen, a precursor or a large ligand, or was on Mo or a compound.", "A random 75 early fragments were searched again, about three times as hard and from another seed. In rev-vdW-DF2 that found a state over 0.1 eV lower (3% of a mean formation energy) in 6 of them, by at most 0.8 eV. The larger ones among them had had about 50 to 65 starts on PET-MAD, where later ones have 112."], "formation_energy_eV": {"reaction": "NH3(g) → NH2* + 0.5 H2(g)", "rev-vdW-DF2": -1.95, "r²SCAN+rVV10": -2.09, "optB88-vdW": -2.02, "RPBE": -1.45, "range": "0.64 eV, 34% of their mean size (0.14 eV without RPBE)", "signs": "agree"}, "in_rev-vdW-DF2": {"bonded": "N to 2 Ta", "bonds_to_the_slab_Å": {"N1–Ta(s)": [2.16, 2.37]}, "own_bonds_Å": {"N1–H2": 1.03, "N1–H3": 1.02}, "bader_charge_e": -0.55, "bader_charges_e": {"N1": -1.28, "H2": 0.37, "H3": 0.36}, "work_function_eV": {"clean": 4.28, "with_it": 4.01}, "d_band_centre_of_the_bonded_atoms_when_clean_eV": 0.88, "largest_move_of_a_slab_atom_Å": 0.14, "wavenumbers_cm-1": "200 281 469 594 725 768 1487 3339 3444", "poses_and_their_eV_above_it_on_the_structures_mesh": [["N to 2 Ta", 0.0], ["N to 2 Ta", 0.11]], "structure_Å": "N1 0.00 0.00 0.91; H2 -0.78 0.45 1.40; H3 0.52 -0.58 1.57; Ta(s) -1.05 -1.29 -0.78; Ta(s) 1.12 1.21 -0.49"}, "run_times": ["a search for a fragment's poses with the learned potential PET-MAD (99 atoms): 135 s on 16 vCPUs (AMD EPYC).", "relaxations with a learned potential, and not DFT (99 atoms): 11 s on one shared H100.", "rev-vdW-DF2 relaxation of a slab, 4 runs (96 to 99 atoms): 72 to 148 s each on 16 vCPUs (AMD EPYC).", "rev-vdW-DF2 single point on a slab, with a search for lower electronic states, 3 runs (96 to 99 atoms): 51 to 1,028 s each on 16 vCPUs (AMD EPYC, Intel Xeon).", "r²SCAN+rVV10 single point on a slab, with a search for lower electronic states, 2 runs (96 to 99 atoms): 514 to 783 s each on 16 vCPUs (Intel Xeon).", "optB88-vdW single point on a slab, with a search for lower electronic states, 2 runs (96 to 99 atoms): 78 to 100 s each on 16 vCPUs (AMD EPYC).", "RPBE single point on a slab, with a search for lower electronic states, 2 runs (96 to 99 atoms): 67 to 153 s each on 16 vCPUs (AMD EPYC, Intel Xeon).", "rev-vdW-DF2 force constants of an adsorbate by finite differences in the DFT code (99 atoms): 934 s on 16 vCPUs (AMD EPYC)."]}